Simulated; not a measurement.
{"formula": "LiTlZnTe2", "space_group": "C2/m", "property": "refractive index and optical absorption", "method": {"name": "r²SCAN+rVV10 by independent particles, moved to HSE06's gap, without excitons, local fields, phonons or spin–orbit coupling", "program": "dft", "known_error": "In our tests on 54 crystals with direct gaps over 1.2 eV, it missed the refractive index measured below the gap by 3% on average, while Abbe numbers were about a quarter too high, and absorption near the edge was often only half the measured."}, "notes": ["If p, d or f levels of Tl and Te form a band edge, spin–orbit coupling mixes them, which can brighten a weak or forbidden transition, though not one that parity forbids, and can shrink the spread between polarisations.", "The onsets share the error of HSE06's gap. In our tests on 56 compounds of Tl, Pb or Bi, HSE06 without spin–orbit coupling missed the measured gap by 0.5 eV on average, and was usually too wide.", "Coordinates of k are in the reciprocal axes of the conventional cell.", "The remaining notes are on the crystal's structure and ground state.", "The gap in r²SCAN+rVV10 is typically 20 to 30% too narrow, by our tests.", "With spin–orbit coupling a gap in r²SCAN+rVV10 is usually too narrow, so it needn't be nearer the real one than the gap without."], "caution": "Some of these results are doubtful; see the notes after them.", "values": {"refractive_index_at_long_wavelengths": 2.92, "electronic_permittivity": 8.5, "refractive_index_at_589_nm": 3.44, "refractive_index_at_589_nm_by_polarisation": {"along a": 3.22, "along b": 3.46, "perpendicular to the ab plane": 3.63}, "birefringence_at_long_wavelengths": 0.228, "birefringence_at_589_nm": 0.419, "abbe_number": null, "onset_of_direct_absorption_at_1_per_μm_eV": 2.19, "onset_above_band_gap_eV": 0.29, "onset_of_direct_absorption_at_10_per_μm_eV": 2.57, "direct_absorption_at_589_nm_per_μm": 0.62, "efficiency_of_an_ideal_solar_cell_0.5_μm_thick_by_direct_absorption_percent": 17.2}, "structure": {"cell": {"a": 14.13, "b": 4.438, "c": 11.156, "beta": 126.27}, "sites": [["Li", "4i", 0.1384, 0, 0.4222], ["Tl", "4i", 0.3326, 0, 0.8671], ["Zn", "4i", 0.4556, 0, 0.3111], ["Te", "4i", 0.0794, 0, 0.845], ["Te", "4i", 0.3301, 0, 0.4176]], "relaxed_in": "r²SCAN+rVV10", "starting_structure": "a calculated one from the Alexandria database"}, "ground_state": {"method": "r²SCAN+rVV10", "program": "dft", "energy_above_hull_meV_per_atom": 42, "magnetic_order": "none"}, "notes_on_the_results": {"notes": ["Every transition is moved up by 0.30 eV, which makes the least direct gap 2.02 eV, as in HSE06. The band gap in HSE06 is 1.90 eV, and without phonons nothing is absorbed between the two.", "The transition across r²SCAN+rVV10's least direct gap, at a point near k = (0.82, 0, −0.02), is weak: its Kane energy 2|p|²/m is 0.45 eV, as a mean over polarisations. The first transition at that point whose mean Kane energy is 1 eV or more lies 0.34 eV higher.", "Some polarisation reaches 1 per μm at 2.06 eV, and at 2.42 eV all of them do, a spread of 0.36 eV. The first polarisation lies nearly perpendicular to the bc plane and the last at 13° from a, 32° apart.", "Up to 9 eV, the mean ε₂, smoothed by 0.1 eV, has a peak of 16 at 4.0 eV.", "Light of 589 nm lies above the direct gap, so the index there is the real part of a complex one, which we haven't tested and which can change fast with the wavelength. The mean index rises by 0.5413 from 656 to 486 nm, for an Abbe number of 4.5, which doesn't count, since the crystal absorbs at or near those wavelengths.", "Sunlight (AM1.5G) offers 16.9 mA/cm² above the band gap of 1.90 eV, of which a film 500 nm thick on a mirror, with no reflection at its front, absorbs 11.7 by direct transitions. With only the radiative loss of a perfect absorber with that gap, a film's efficiency would be 17.2%.", "Spin–orbit coupling, which is left out, narrows the least direct gap by 0.23 eV, and may move the onsets by as much. The absorption at 589 nm could then be much stronger. A solar cell's efficiency could be far from this one."]}, "run_times": {"this_property": ["HSE06 single point with band energies (10 atoms, 30 k-points, bands at 9 k-points): 22 s on 16 vCPUs (Intel Xeon).", "r²SCAN+rVV10 single point with independent-particle optics (10 atoms, 81 k-points, 111 bands, k·p interpolation between the k-points): 46 s on 4 vCPUs (Intel Xeon).", "r²SCAN+rVV10 single point with independent-particle optics (10 atoms, 81 k-points, 1 k-point for the optics, 19 empty bands): 55 s on 4 vCPUs (Intel Xeon).", "Together these used 13 vCPU-minutes."]}}